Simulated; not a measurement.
{"formula": "Lu2HgS4", "space_group": "Fd-3m", "property": "refractive index and optical absorption", "method": {"name": "r²SCAN by independent particles, moved to HSE06's gap, without excitons, local fields, phonons or spin–orbit coupling", "program": "dft", "known_error": "In our tests on 54 crystals with direct gaps over 1.2 eV, it missed the refractive index measured below the gap by 3% on average, while Abbe numbers were about a quarter too high, and absorption near the edge was often only half the measured."}, "notes": ["The onsets share the error of HSE06's gap. In our tests on 150 semiconductors to which it gave 1 to 4 eV, HSE06 missed the measured gap by 0.3 eV on average, and was up to about 1 eV too narrow in ionic ones."], "caution": "Some of these results are doubtful; see the notes after them.", "values": {"refractive_index_at_long_wavelengths": 2.54, "electronic_permittivity": 6.47, "refractive_index_at_589_nm": 2.64, "abbe_number": null, "onset_of_direct_absorption_at_1_per_μm_eV": 1.25, "onset_above_band_gap_eV": 0.03, "onset_of_direct_absorption_at_10_per_μm_eV": 3.29, "direct_absorption_at_589_nm_per_μm": 2.9, "efficiency_of_an_ideal_solar_cell_0.5_μm_thick_by_direct_absorption_percent": 30.1}, "structure": {"origin_choice": 2, "cell": {"a": 11.082}, "sites": [["Lu", "16c", 0, 0, 0], ["Hg", "8b", 0.375, 0.375, 0.375], ["S", "32e", 0.2412, 0.2412, 0.2412]], "relaxed_in": "r²SCAN", "starting_structure": "a calculated one, made by putting other elements into a structure from the Materials Project or the Crystallography Open Database and relaxing it with the learned potential PET-OMat"}, "ground_state": {"method": "r²SCAN", "program": "dft", "energy_above_hull_meV_per_atom": 0, "magnetic_order": "none"}, "notes_on_the_results": {"notes": ["Every transition is moved up by 0.58 eV, which makes the least direct gap 1.22 eV, as in HSE06. That is also its band gap.", "The transition across r²SCAN's least direct gap, at Γ, is allowed: its Kane energy 2|p|²/m is 2.71 eV, as a mean over polarisations. That is summed over the 3 transitions within about 0.03 eV of the lowest.", "Up to 8 eV, the mean ε₂, smoothed by 0.1 eV, has peaks of 0.84 at 1.6 eV, 8.3 at 4.2 eV and 10 at 4.7 eV.", "Light of 589 nm lies above the direct gap, so the index there is the real part of a complex one, which we haven't tested and which can change fast with the wavelength. The index rises by 0.1156 from 656 to 486 nm, for an Abbe number of 14.2, which doesn't count, since the crystal absorbs at or near those wavelengths.", "Sunlight (AM1.5G) offers 39.2 mA/cm² above the band gap of 1.22 eV, of which a film 500 nm thick on a mirror, with no reflection at its front, absorbs 35.6. With only the radiative loss of a perfect absorber with that gap, a film's efficiency would be 30.1%.", "Spin–orbit coupling, which is left out, narrows the least direct gap by 0.05 eV, and may move the onsets by as much.", "The remaining notes are on the crystal's structure and ground state.", "Learned potentials relaxed some other structures of this formula and put them higher, and DFT didn't calculate them, so one may still be lower.", "Without spin–orbit coupling, a narrow gap in r²SCAN of a compound of Sb, Te, Hg or Tl can be too wide as well as too narrow."]}, "run_times": {"this_property": ["HSE06 single point (14 atoms, 4×4×4 k-mesh): 40 s on 16 vCPUs (Intel Xeon).", "r²SCAN single point with independent-particle optics (14 atoms, 5×5×5 k-mesh, 177 bands, k·p interpolation between the k-points): 85 s on 4 vCPUs (Intel Xeon).", "r²SCAN single point with independent-particle optics (14 atoms, 5×5×5 k-mesh, 1 k-point for the optics, 41 empty bands): 24 s on 4 vCPUs (Intel Xeon).", "Together these used 18 vCPU-minutes."]}}